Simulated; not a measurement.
{"formula": "CeIr2Si", "space_group": "I4_1/amd", "property": "magnetic ground state among collinear orders", "method": {"name": "r²SCAN", "program": "dft", "known_error": "On compounds of Ce, Yb and the actinides in our tests, it told rightly whether a magnet has a net moment or is an antiferromagnet in 29 of 41, and gave moments to 30 of 43 that have no magnetic order."}, "notes": ["The moments are spins alone, and a site's is that within a sphere whose radius is about 0.4 of its atom's shortest bond.", "The values with spin–orbit coupling rest on a further run, with no atom moved and the spins started along c. All the others leave it out. A small change in Ce's spin doesn't show that the coupling matters little.", "r²SCAN leaves the 4f electron of trivalent Ce at the Fermi level, which can make an insulator a metal. A partly filled 4f shell has several states in r²SCAN, and a calculation can end in one that is up to 0.1 eV per atom above the lowest.", "r²SCAN can give a metal moments that are too large, or that the real one lacks, and can choose the wrong order.", "The moment on Ce is the spin alone, without the orbital moment, which opposes the spin and is usually larger."], "caution": "Some of these results are doubtful; see the notes after them.", "values": {"magnetic_order": "antiferromagnetic", "kind_of_order_is_decided_in_this_method": false, "net_moment_μB_per_formula_unit": 0.0, "site_moments_μB": {"Ce": [0.72, -0.72]}, "with_spin_orbit": {"sizes_of_spin_moments_μB": {"Ce": 0.66}}, "without_it_on_the_same_k_points": {"sizes_of_spin_moments_μB": {"Ce": 0.72}}, "list_of_orders": [{"order": "the ground state's order (spins opposed in none of the Ce–Ce pairs at 4.06 Å, all at 4.13 Å, none at 5.75 Å and all at 5.79 Å)", "energy_meV_per_magnetic_atom": -3.5}, {"order": "parallel spins", "energy_meV_per_magnetic_atom": 0}, {"order": "spins opposed in none of the Ce–Ce pairs at 4.06 Å, half at 4.13 Å, none at 5.75 Å and half at 5.79 Å", "energy_meV_per_magnetic_atom": 6.1}, {"order": "spins opposed in half of the Ce–Ce pairs at 4.06 Å, 3/4 at 4.13 Å, all at 5.75 Å and 1/4 at 5.79 Å", "energy_meV_per_magnetic_atom": 8.7}, {"order": "spins opposed in all of the Ce–Ce pairs at 4.06 Å, half at 4.13 Å, none at 5.75 Å and half at 5.79 Å", "energy_meV_per_magnetic_atom": 9.4}]}, "structure": {"origin_choice": 2, "cell": {"a": 4.064, "c": 35.598}, "sites": [["Ce", "8e", 0, 0.25, 0.0504], ["Ir", "4a", 0, 0.75, 0.125], ["Ir", "4b", 0, 0.25, 0.375], ["Ir", "8e", 0, 0.25, 0.2274], ["Si", "8e", 0, 0.25, 0.1609]], "relaxed_in": "r²SCAN", "starting_structure": "a measured one from the Crystallography Open Database"}, "ground_state": {"method": "r²SCAN", "program": "dft", "energy_above_hull_meV_per_atom": 0}, "notes_on_the_results": {"notes": ["By their coarse meshes of k-points, the list's energies can be several meV off.", "The magnetic order is undecided, since the lowest states are too close to rank with confidence. One of them has a net moment of 0.7 μB per formula unit, and the values are for another. Spins are parallel out to 4.06 Å, and opposed in all of the Ce–Ce pairs at 4.13 Å and in none at 5.75 Å. The spins form (001) layers 3.6 to 5.3 Å apart, two up and two down.", "This is the lowest state found from ten collinear starts. The list's distances and energies, per Ce, are from rougher runs with fewer k-points, on the structure relaxed from parallel spins. With the full k-points, and relaxed only where that promised a gain, this state lies 3.8 meV per Ce below parallel spins. Relaxing this order promised next to no gain, so its structure is the one to which the parallel start relaxed. The list leaves out further states, from +8.9 up."]}}